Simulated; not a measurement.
{"formula": "Re2Co21B6", "space_group": "Fm-3m", "property": "magnetic moments under pressure", "method": {"name": "r²SCAN, from cells of slightly less and more volume with the shape and atoms relaxed, at 0 K", "program": "dft", "known_error": "In our tests of r²SCAN on three strongly magnetic metals, the net moment's fall with pressure was within 12% of the measured one in two of them, but three times too small in YFe₂, and in 29 crystals whose d ln m/d ln V was 1 or more, another meta-GGA found no magnetic order in half, and typically differed by a factor of two in the rest."}, "notes": ["The values leave out spin–orbit coupling.", "The remaining notes are on the crystal's structure and ground state.", "r²SCAN puts the magnetic metals Cr, Fe and Co too low in energy beside many of their compounds, so one that has been made can seem unstable, most of all where that element is among its competing phases.", "r²SCAN can give a metal moments that are too large, or that the real one lacks, and can choose the wrong order."], "caution": "Some of these results are doubtful; see the notes after them.", "structure": {"cell": {"a": 10.379}, "sites": [["Re", "8c", 0.25, 0.25, 0.25], ["Co", "4a", 0, 0, 0], ["Co", "32f", 0.3815, 0.3815, 0.3815], ["Co", "48h", 0, 0.1711, 0.1711], ["B", "24e", 0.2755, 0, 0]], "relaxed_in": "r²SCAN", "starting_structure": "a measured one from the Crystallography Open Database"}, "values": {"log_moment_slope_with_log_volume": null, "hydrostatic_bulk_modulus_GPa": 261}, "ground_state": {"method": "r²SCAN", "program": "dft", "energy_above_hull_meV_per_atom": 34, "magnetic_order": "ferromagnetic"}, "notes_on_the_results": {"notes": ["With 2% less and more volume (steps of 0.02 in ln V), and the shape and atoms relaxed, in the same magnetic order, the pressure changes by +5.35 and −5.08 GPa, which is a bulk modulus of 261 GPa.", "The integral of the spin density's size, which is 0.97 μB per atom, changes by −4.84% when squeezed and by +2.87% when stretched. Those make no single slope, as where the spin state changes. The squeezed side alone gives a d ln m/d ln V of 2.42 and the stretched side 1.44, and neither counts as a result."]}, "run_times": {"this_property": ["r²SCAN relaxation in a fixed cell, 3 runs (29 atoms, 7×7×7 k-mesh, spin-polarised): from 43 s to 50 s (both of those: 3 steps) on 16 vCPUs, summing to 2.4 min."]}}